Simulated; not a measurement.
{"title": "A matched pair for the selective deposition of Mo: MoCl₅, with BuCHCH₂ as the inhibitor, on Mo(110) and on SiO₂", "precursor": "MoCl₅ [molybdenum pentachloride]", "inhibitor": "BuCHCH₂ [1-hexene]", "series": ["Selective deposition: MoCl₅ [molybdenum pentachloride], after each inhibitor, on two surfaces. The first is bare Mo(110), and the second is amorphous SiO₂ with 4.1 OH per nm²"], "method": "Plane-wave PAW DFT, on periodic slabs. Learned potentials quenched any glass and proposed the poses and paths, and r²SCAN+rVV10 refined the lowest, so it gives the structures, bond lengths and charges. The other functionals' energies are single points on those structures, with hybrids only where the slab has a gap. A lower pose or path may exist, and only a few sorts of first reaction were searched. On a layer those were up to three sorts at what is left of the surface, and one attack on the inhibitor.", "known_errors": "Such calculations failed our test of whether they predict a measured selectivity. A kinetic rule, which we fixed beforehand, turned their energies into a call of growth on one surface, on the other, or with no selectivity. It was right for 22 of 50 published cases (44%), where always saying “no selectivity” is right for 25. Of the 25 selective cases it got 6 and had 3 backwards, and it called 9 of the other 25 selective. Where all the functionals agreed it was right for 19 of 38. On 24 further cases it got 11, as does that same guess. This tests the slabs, the energies and that rule together, and says nothing of any one energy's accuracy. The simpler comparisons of rates that are given here weren't tested themselves, and neither they nor the methods' agreement should be read as a forecast of whether or where a film grows. Each surface is one small, ideal patch, which is taken to stay as it is. A rate is that of the most reactive site that was found, however scarce, so a face with few such sites can seem as reactive as one with many. Steps, grain boundaries, dirt, later reactions, the precursor's decomposition in the gas and the growth of nuclei are left out, so a ratio of first steps' rates isn't a film's selectivity. This method's transition states missed our check against measurements: r²SCAN+rVV10 put 18 of 19, mostly of small molecules on silicon and metals, lower against the gas than experiments do, and was off by 0.38 eV on average (76% of their mean size, or 3.7 decades in a rate at 250 °C), and rev-vdW-DF2 by 0.30 eV (59%). A second check judged r²SCAN+rVV10's mean errors by pass marks that we fixed beforehand. Its measurements are mostly of small molecules, and its desorptions mostly of weakly bound ones, near 200 K. The 55 free-energy barriers to desorption from metals were 22% off, mostly too high, which passes, but is no better than guessing one value for all (rev-vdW-DF2 was 30% off, mostly too low, and misses). Without Au and Ag r²SCAN+rVV10's error is 32%, which would miss. The 31 on bare oxides and graphite were 18% off, which passes (rev-vdW-DF2 was 29% off, and misses). The 20 prefactors of desorption were 1.5 decades off, mostly too high, which only just passes, but is no better than guessing one value for all. The 16 free-energy barriers to a first reaction on metals were 26% off, mostly too low, which misses (rev-vdW-DF2 was 26% off, mostly too low, and misses). The 14 free-energy barriers to a layer's decomposition on metals were 51% off, mostly too high, which misses, and is no better than guessing one value for all (rev-vdW-DF2 was 50% off, and misses). The worst was four times too high, in a perfect layer that left its fragments no free site, and 3 more layers gave no value. The 10 chances that a precursor reacts at a collision were 4.2 decades off, too high in 8, which misses, and is no better than guessing one value for all (rev-vdW-DF2 was 4.0 decades off, too high in 8, and misses). About half of those references are our estimates from the dose that saturates a face, whereas the calculation is for its best site. The 12 chances that H₂ or CH₄ reacts at a collision with a metal were 1.6 decades off, too high in 12, which passes (rev-vdW-DF2 was 1.0 decades off, too high in 10, and passes). The 43 full layers' densities were 27% off, which misses. On metals the outcome was right for 42 of 43 molecules that react on heating, and 18 of 27 that leave whole, which misses. Another 5 of its slowest cases hadn't ended. No rate was checked for a precursor of Mo, Ru or Hf, on a native oxide, or for any precursor on a layer. The SiO₂ slab isn't in its lowest form. The values here count from the slab as it was prepared, unless they say otherwise.", "definitions": "Energies are electronic ones, in eV, with no zero-point term. A binding energy, a top and a reaction energy count from the surface and the molecule apart, and are negative where they lie lower. A reaction's top is its highest saddle, or what stands in for one, and its products may lie higher still. Its barrier is that top above the whole molecule's bound state, as it's given. No barrier was searched between that state and the gas or a path's start, so the desorption barrier is taken as the binding's size. A reaction's values are those of the site where its path was followed, and its product may lie lower at another. A table of the fastest reaction's rates takes each method's own fastest at each temperature. But on a layer each reaction's way in from the gas was followed too, and gives the top where it's the harder step. A star marks what is bound to the surface, and ·H a molecule or ligand that has taken up a hydrogen.", "rates": {"about": "Rates are by transition-state theory, from each named method's energies on r²SCAN+rVV10's structures, with a value for each temperature. The spread is the range of the methods' logarithms. rev-vdW-DF2 and optB88-vdW are close kin, so their agreement shows little. Gases are ideal, with their translation, rigid rotation, symmetry number and spin. Calculated vibrations are r²SCAN+rVV10's harmonic ones, of the whole molecule and of the surface's light atoms that it engages. A small imaginary one counts as real, and any under 50 cm⁻¹ is raised to that. Estimated vibrations come from a rule of ours, which turns a gas's rigid motions into soft vibrations and is fitted to calculated ones, so their prefactors are only typical ones. On 919 calculated states, most of them outside that fit, it misses the free energy's thermal part by 12% on average (about 13-fold in a rate at 280 °C), and by far more with bulky ligands, so it's shifted to match a like calculated state where there is one. Every site is taken to cover 0.2 nm², to match the calculated one, to ignore its neighbours and to trap each molecule that strikes it while it's empty. Desorption follows from that by detailed balance. “At once” marks a constant over kT/h, about 10¹³ s⁻¹, where this theory fails and no spread is given. A reaction's rate is how fast an unreacted site is converted for good, if that were its only reaction. A product can fall back until its by-product leaves, or until a further step uses it up, which is assumed to take a second. Only the time that a site spends unreacted is counted, so a rate can exceed that step's. A reaction with no barrier, whose product lies below the bound molecule, is taken straight from the gas, with no wait as that molecule, so its rate is an upper limit. An H atom that splits off an arriving molecule on a metal is assumed not to return. The rate includes the wait for a molecule, so it can't exceed the collisions, and methods that all reach that limit may still differ on the barrier. Tunnelling, other conformers and a weakly bound molecule's free gliding are left out, so the spread isn't the whole error. These are single steps on an ideal face, and not rates of growth.", "celsius": [250, 400, 550], "pressures_Pa": {"precursor": 10, "inhibitor": 100}}, "surfaces": {"Mo(110)": {"is": "bare Mo(110)", "work_function_eV": {"r²SCAN+rVV10": 4.74}}, "SiO₂": {"is": "amorphous SiO₂ with 4.1 OH per nm²", "note": "This is one patch of 1.5 nm² of one glass, whose sites differ from each other and from other patches'. It has strained small rings, and hollows about 5 Å deep.", "slab's_band_edges_from_the_vacuum_eV": {"r²SCAN+rVV10": {"highest_filled": -8.15, "lowest_empty": -1.93}, "HSE06-D3(BJ)": {"highest_filled": -9.09, "lowest_empty": -1.75}}}}, "precursor_on_the_clean_surfaces": {"Mo(110)": {"cell": "1.12 nm², 64 atoms before the gas, 3×3 k-points and 510 eV", "doubts": ["Some of these results are doubtful; see the notes after them."], "whole_molecule": {"held_by": "4 bonds between its Mo and the face's Mo and 8 bonds between its Cl and the face's Mo", "shortest_distances_Å": {"its Mo to the face's Mo": 2.58, "its Cl to the face's Mo": 2.41}, "its_most_stretched_bond": "Mo–Cl, by 16%", "bader_charge_of_the_bound_molecule_e": -1.8, "binding_energy_eV": {"r²SCAN+rVV10": -6.78, "rev-vdW-DF2": -6.31, "optB88-vdW": -6.23, "spread": "0.55 eV (8%)"}, "vibrations": "calculated", "desorption": {"log10_prefactor_per_second_at_400_C": 17.4, "log10_rate_constant_per_second": {"r²SCAN+rVV10": [-46.6, -32.3, -23.3], "rev-vdW-DF2": [-42.0, -28.8, -20.4], "optB88-vdW": [-41.3, -28.2, -19.9], "spread": [5.3, 4.1, 3.4]}}}, "fastest_reaction_by_r²SCAN+rVV10_at_400_C": {"equation": "MoCl₅ → MoCl₄* + Cl*", "doubts": ["Some of these results are doubtful; see the notes after them."], "sort": "scission of its Mo–Cl bond", "bader_charge_of_the_gas's_atoms_at_its_end_e": -2.19, "reaction_energy_eV": {"r²SCAN+rVV10": -7.56, "rev-vdW-DF2": -6.98, "optB88-vdW": -6.85, "spread": "0.71 eV (9%)"}, "vibrations": "calculated", "notes_on_the_results": {"doubts": ["No barrier was found on the path to its product, so its rate is an upper limit."]}}, "log10_rate_of_the_fastest_reaction_per_site_per_second": {"r²SCAN+rVV10": [4.1, 4.1, 4.0], "rev-vdW-DF2": [4.1, 4.1, 4.0], "optB88-vdW": [4.1, 4.1, 4.0], "spread": [0.0, 0.0, 0.0]}, "notes_on_the_results": {"doubts": ["The search for poses also met a reacted state (MoCl₅ → MoCl₃* + Cl* + Cl*) at about -7.7 eV in r²SCAN+rVV10, below the bound molecule and every product on the surface that is given. No path to it is given, so the molecule may be held more firmly than these values and rates suggest."]}}, "SiO₂": {"cell": "1.45 nm², 101 atoms before the gas, 1×1 k-points and 540 eV", "whole_molecule": {"held_by": "1 bond between its Mo and the face's O and 1 hydrogen bond between its Cl and the face's H", "shortest_distances_Å": {"its Mo to the face's O": 2.28, "its Cl to the face's H": 2.11}, "bader_charge_of_the_bound_molecule_e": -0.04, "binding_energy_eV": {"r²SCAN+rVV10": -1.08, "rev-vdW-DF2": -0.9, "optB88-vdW": -1.18, "HSE06-D3(BJ)": -1.15, "spread": "0.28 eV (26%)"}, "vibrations": "calculated", "desorption": {"log10_prefactor_per_second_at_400_C": 17.6, "log10_rate_constant_per_second": {"r²SCAN+rVV10": [8.3, 10.4, 11.7], "rev-vdW-DF2": [10.0, 11.7, 12.8], "optB88-vdW": [7.4, 9.7, 11.1], "HSE06-D3(BJ)": [7.6, 9.9, 11.3], "spread": [2.6, 2.0, 1.7]}}}, "fastest_reaction_by_r²SCAN+rVV10_at_400_C": {"equation": "O–H* + MoCl₅ → O–MoCl₄* + HCl", "doubts": ["Some of these results are doubtful; see the notes after them."], "sort": "exchange of its Cl with the face's O–H", "lengths_at_its_top_Å": {"O–H, parting": 1.83, "H–Cl, forming": 1.31, "Mo–O, forming": 1.96}, "barrier_eV": {"r²SCAN+rVV10": 0.66, "rev-vdW-DF2": 0.6, "optB88-vdW": 0.56, "HSE06-D3(BJ)": 0.64, "spread": "0.10 eV (15%)"}, "top_eV": {"r²SCAN+rVV10": -0.41, "rev-vdW-DF2": -0.31, "optB88-vdW": -0.62, "HSE06-D3(BJ)": -0.51, "spread": "0.31 eV (76%)"}, "reaction_energy_with_the_by_product_in_the_gas_eV": {"r²SCAN+rVV10": -0.2, "rev-vdW-DF2": -0.15, "optB88-vdW": -0.4, "HSE06-D3(BJ)": -0.35, "spread": "0.25 eV (125%)"}, "the_same_with_the_product_settled_to_a_lower_form_which_the_rates_do_not_use_eV": {"r²SCAN+rVV10": -0.67, "rev-vdW-DF2": -0.5, "optB88-vdW": -0.65, "HSE06-D3(BJ)": -0.72, "spread": "0.22 eV (33%)"}, "desorption_barrier_of_the_by_product_eV": {"r²SCAN+rVV10": 0.34, "rev-vdW-DF2": 0.31, "optB88-vdW": 0.4, "HSE06-D3(BJ)": 0.37, "spread": "0.09 eV (26%)"}, "vibrations": "calculated", "log10_prefactor_per_second_at_400_C": 13.3, "notes_on_the_results": {"doubts": ["Another proposed path, which might be lower, came to nothing in DFT."]}}, "log10_rate_of_the_fastest_reaction_per_site_per_second": {"r²SCAN+rVV10": [3.1, 2.3, 1.8], "rev-vdW-DF2": [2.2, 1.6, 1.2], "optB88-vdW": [4.1, 3.7, 3.1], "HSE06-D3(BJ)": [3.8, 3.0, 2.4], "spread": [1.9, 2.1, 1.9]}, "other_reactions": [{"equation": "MoCl₅ → MoCl₄* + Cl*", "no_result": "DFT followed it, but its top, its product or its rate was unsound, so its values are left out. As calculated it wasn't clearly faster than those that are given, though it might be."}]}}, "inhibitor_on_the_clean_surfaces": {"Mo(110)": {"cell": "1.12 nm², 64 atoms before the gas, 3×3 k-points and 510 eV", "whole_molecule": {"held_by": "5 bonds between its C and the face's Mo", "shortest_distances_Å": {"its C to the face's Mo": 2.18}, "its_most_stretched_bond": "C–C, by 14%", "bader_charge_of_the_bound_molecule_e": -0.88, "binding_energy_eV": {"r²SCAN+rVV10": -2.31, "rev-vdW-DF2": -2.02, "optB88-vdW": -1.94, "spread": "0.37 eV (16%)"}, "vibrations": "calculated", "desorption": {"log10_prefactor_per_second_at_400_C": 18.7, "log10_rate_constant_per_second": {"r²SCAN+rVV10": [-3.6, 1.4, 4.5], "rev-vdW-DF2": [-0.9, 3.5, 6.3], "optB88-vdW": [-0.1, 4.1, 6.8], "spread": [3.5, 2.7, 2.3]}}}, "fastest_reaction_by_r²SCAN+rVV10_at_400_C": {"equation": "BuCHCH₂ → C₆H₁₁* + H*, by C–H scission", "sort": "scission of one of its C–H bonds", "lengths_at_its_top_Å": {"C–H, parting": 1.62}, "bader_charge_of_the_gas's_atoms_at_its_end_e": -1.56, "barrier_eV": {"r²SCAN+rVV10": 0.44, "rev-vdW-DF2": 0.44, "optB88-vdW": 0.52, "spread": "0.08 eV (18%)"}, "top_eV": {"r²SCAN+rVV10": -1.86, "rev-vdW-DF2": -1.58, "optB88-vdW": -1.42, "spread": "0.44 eV (24%)"}, "reaction_energy_eV": {"r²SCAN+rVV10": -2.89, "rev-vdW-DF2": -2.53, "optB88-vdW": -2.38, "spread": "0.51 eV (18%)"}, "vibrations": "calculated", "log10_prefactor_per_second_at_400_C": 13.1}, "log10_rate_of_the_fastest_reaction_per_site_per_second": {"r²SCAN+rVV10": [5.4, 5.3, 5.3], "rev-vdW-DF2": [5.4, 5.3, 5.3], "optB88-vdW": [5.4, 5.3, 5.3], "spread": [0.0, 0.0, 0.0]}}, "SiO₂": {"cell": "1.45 nm², 101 atoms before the gas, 1×1 k-points and 540 eV", "whole_molecule": {"held_by": "no bond or hydrogen bond, going by distances", "shortest_distances_Å": {"its C to the face's H": 2.1}, "bader_charge_of_the_bound_molecule_e": 0.07, "binding_energy_eV": {"r²SCAN+rVV10": -0.8, "rev-vdW-DF2": -0.67, "optB88-vdW": -0.98, "HSE06-D3(BJ)": -0.82, "ωB97M-V": -0.85, "spread": "0.31 eV (39%)"}, "vibrations": "calculated", "desorption": {"log10_prefactor_per_second_at_400_C": 17.1, "log10_rate_constant_per_second": {"r²SCAN+rVV10": [10.8, 12.2, 13.1], "rev-vdW-DF2": [12.0, "at once", "at once"], "optB88-vdW": [9.0, 10.9, 12.0], "HSE06-D3(BJ)": [10.5, 12.0, 12.9], "ωB97M-V": [10.2, 11.8, 12.7], "spread": [3.0, null, null]}}}, "fastest_reaction_by_r²SCAN+rVV10_at_400_C": {"equation": "O–H* + BuCHCH₂ → O–(BuCHCH₂·H)*", "doubts": ["Some of these results are doubtful; see the notes after them."], "sort": "addition of the face's O–H across its C=C bond", "lengths_at_its_top_Å": {"O–H, parting": 1.75, "H–C, forming": 1.15, "C–O, forming": 2.65}, "bader_charge_of_the_gas's_atoms_at_its_end_e": 0.62, "barrier_eV": {"r²SCAN+rVV10": 1.53, "rev-vdW-DF2": 1.38, "optB88-vdW": 1.48, "HSE06-D3(BJ)": 1.65, "ωB97M-V": 1.81, "spread": "0.43 eV (28%)"}, "top_eV": {"r²SCAN+rVV10": 0.73, "rev-vdW-DF2": 0.7, "optB88-vdW": 0.51, "HSE06-D3(BJ)": 0.83, "ωB97M-V": 0.96, "spread": "0.45 eV (62%)"}, "reaction_energy_eV": {"r²SCAN+rVV10": -1.18, "rev-vdW-DF2": -1.09, "optB88-vdW": -1.33, "HSE06-D3(BJ)": -1.22, "ωB97M-V": -1.2, "spread": "0.24 eV (20%)"}, "vibrations": "calculated", "log10_prefactor_per_second_at_400_C": 12.7, "notes_on_the_results": {"doubts": ["An approximate top stands in for its transition state, so its rate is rough. By r²SCAN+rVV10 at 400 °C its product mostly falls back, so its rate rests on the assumed further step, and would be higher if that is quicker.", "Its saddle is DFT's version of a proposed path's top, and wasn't joined to the reactants and the product, so a higher one may lie on the way.", "Its reaction energy is that of a lower form of the product, to which no way was calculated."]}}, "log10_rate_of_the_fastest_reaction_per_site_per_second": {"r²SCAN+rVV10": [-6.6, -5.7, -7.0], "rev-vdW-DF2": [-6.4, -6.2, -7.5], "optB88-vdW": [-4.5, -4.5, -6.1], "HSE06-D3(BJ)": [-7.6, -5.9, -6.7], "ωB97M-V": [-8.9, -6.8, -6.9], "spread": [4.4, 2.3, 1.4]}}}, "inhibitor_layers": {"Mo(110)": {"form": "a layer of whole BuCHCH₂ molecules (BuCHCH₂ → BuCHCH₂*)", "doubts": ["Some of these results are doubtful; see the notes after them."], "molecules_in_the_cell": 5, "molecules_per_nm2": 3.3, "height_Å": 6.2, "bonds_to_the_face": {"C–Mo": {"for_each_molecule": 4.2, "mean_Å": 2.35}}, "share_of_the_face_hidden_from_above": 0.94, "widest_opening_from_above_Å": 1.2, "widest_opening_with_one_missing_Å": 3.6, "energy_of_adding_the_first_eV": {"r²SCAN+rVV10": -2.4, "rev-vdW-DF2": -2.12, "optB88-vdW": -2.02, "spread": "0.38 eV (16%)"}, "notes_on_the_results": {"doubts": ["By r²SCAN+rVV10's rates BuCHCH₂ → C₆H₁₁* + ½ H₂ (by scission of one of its C–H bonds) is likelier than this form, but didn't hold in the layer's calculation."]}}, "SiO₂": {"form": "a layer of C₆H₁₃ from BuCHCH₂, held by C–O bonds, in place of some of the face's H (BuCHCH₂ + H* → C₆H₁₃*)", "molecules_in_the_cell": 5, "molecules_per_nm2": 3.4, "height_Å": 5.1, "bonds_to_the_face": {"C–O": {"for_each_molecule": 1.0, "mean_Å": 1.44}}, "share_of_the_face_hidden_from_above": 0.95, "widest_opening_from_above_Å": 1.4, "widest_opening_with_one_missing_Å": 2.1, "face's_protons_left_in_the_cell": {"O–H": 1}, "energy_of_adding_the_first_eV": {"r²SCAN+rVV10": -1.29, "rev-vdW-DF2": -1.2, "optB88-vdW": -1.4, "HSE06-D3(BJ)": -1.37, "ωB97M-V": -1.3, "spread": "0.20 eV (16%)"}, "notes_on_the_results": {"doubts": ["By r²SCAN+rVV10 this form wouldn't be taken up in 100 s at 100 Pa and then stay for a second, between 100 and 300 °C, so the layer may not form."]}}}, "precursor_on_a_full_layer": {"SiO₂": "It wasn't calculated, since this layer isn't shown to stay at any of these temperatures, by any of the methods."}, "precursor_on_a_layer_with_one_molecule_missing": {"Mo(110)": {"note": "These take the layer as given, though r²SCAN+rVV10 doesn't show it to stay at 250 or 400 or 550 °C.", "cell": "1.54 nm², with 160 atoms in the slab and its layer, 2×2 k-points and a cutoff of 510 eV", "doubts": ["Some of these results are doubtful; see the notes after them."], "whole_molecule": {"held_by": "bonding of its Mo to the face's Mo and bonding of its Cl to the face's Mo", "shortest_distances_Å": {"its Mo to the face's Mo": 2.53}, "height_of_its_Mo_above_the_undisturbed_layer's_highest_heavy_atom_Å": -3.2, "bader_charge_of_the_bound_molecule_e": -2.17, "binding_energy_eV": {"r²SCAN+rVV10": -6.43, "rev-vdW-DF2": -5.98, "optB88-vdW": -6.0, "spread": "0.45 eV (7%)"}, "vibrations": "estimated", "desorption": {"log10_prefactor_per_second_at_400_C": 18.1, "log10_rate_constant_per_second": {"r²SCAN+rVV10": [-42.6, -29.1, -20.5], "rev-vdW-DF2": [-38.2, -25.6, -17.7], "optB88-vdW": [-38.5, -25.8, -17.9], "spread": [4.4, 3.5, 2.8]}}}, "reactions": "No further reaction was searched, since in the learned potential the precursor reacts freely with the face itself. The products of scission of its Mo–Cl bond didn't keep their bonds as DFT relaxed them.", "notes_on_the_results": {"doubts": ["The search moved inhibitors by up to 2.0 Å across the face, and the energies include that. No barrier to those moves was calculated, so the layer may block more than this shows."]}}, "SiO₂": "It wasn't calculated, since this layer isn't shown to stay at any of these temperatures, by any of the methods."}, "comparison": {"about": "These are calculated steps on ideal slabs, and no forecast of whether or where a film grows, even where the methods agree. A rule that we built on such steps called 22 of 50 published cases of selective deposition rightly (44%), where always saying “no selectivity” gets 25. What follows comes from the same states as the rates above. The precursor's uptake is how often an empty site gains it for at least a second. Where the bound molecule stays that long, every collision is assumed to count, less any that a calculated saddle before that state turns back. Otherwise it's the collisions times the chance of its likeliest reaction that leaves its central atom there. It has a range where a product can fall back or carry that atom off, or where the whole molecule, if it ignored its neighbours, would fill most sites but leaves within a second, as the further step that uses that state up takes a second or no time. Where r²SCAN+rVV10 has a by-product leave within that second, its calculated exit is the further step, and gives no range. By our own criterion the inhibitor stays where a lone molecule takes the layer's form within 100 s at 100 Pa, and then can't return to the gas within a second. A form that loses an H to a metal, or an acidic one to a bare metallic nitride's N or a metal's adsorbed O (whose hop to the metal is assumed), stays instead unless it's over 0.2 eV uphill in free energy, with that H adsorbed or gone as H₂ at 0.1 Pa, and always where we lack the H's energy. The layer is then taken to be complete, unless heat removes one of its molecules, or takes one over the top of a scission on a metal (other than a β hydrogen's), within a second, which may only thin it, and the precursor then has no rate. Nor has it where a form that wouldn't last crosses such a top, or loses one of two fragments other than H, sooner than it returns to the gas. Otherwise, where no form stays the surface is taken to be clean, though a few molecules may still break there, and where only another form does, whose layer wasn't calculated, the precursor has no rate. A layer is full by our own cut-off on what a further molecule gains, and a missing molecule's site is as it was before the inhibitor came. Further bonds, cross-links and reactions of a molecule's leftover ligands are left out, and only a few sorts of loss were searched. A form that has given off a by-product is assumed not to return, though on a hydroxylated oxide it might, by taking a neighbouring OH's proton.", "the_inhibitor's_fate": {"Mo(110)": {"r²SCAN+rVV10": ["is thinned by heat", "stays in another form", "stays in another form"], "rev-vdW-DF2": ["is thinned by heat", "stays in another form", "stays in another form"], "optB88-vdW": ["is thinned by heat", "stays in another form", "stays in another form"]}, "SiO₂": {"r²SCAN+rVV10": ["reacts too slowly to stay", "doesn't stay", "doesn't stay"], "rev-vdW-DF2": ["reacts too slowly to stay", "doesn't stay", "doesn't stay"], "optB88-vdW": ["reacts too slowly to stay", "doesn't stay", "doesn't stay"], "HSE06-D3(BJ)": ["reacts too slowly to stay", "reacts too slowly to stay", "doesn't stay"], "ωB97M-V": ["reacts too slowly to stay", "reacts too slowly to stay", "doesn't stay"]}}, "log10_of_the_precursor's_uptake_on_Mo(110)_over_that_on_SiO₂": {"without the inhibitor": {"r²SCAN+rVV10": [1.0, 1.8, 2.2], "rev-vdW-DF2": [2.0, 2.5, 2.8], "optB88-vdW": [0.0, 0.4, 1.0], "spread": [2.0, 2.1, 1.8]}}, "at_400_C": {"the inhibitor": "By r²SCAN+rVV10, on Mo(110) the inhibitor stays in another form, and on SiO₂ it doesn't stay. On SiO₂ the inhibitor's own barrier is rough, as its top is no saddle.", "without the inhibitor": "By r²SCAN+rVV10, on Mo(110) the precursor binds by 6.8 eV and stays, and is assumed to be taken up at every collision, which is an upper limit, as any barrier on its way in is left out. On SiO₂ the precursor is taken up by reacting (O–H* + MoCl₅ → O–MoCl₄* + HCl), at about 10^2 s⁻¹. On SiO₂ that reaction may have an easier way than the one that is given, so the rate may be too low. Its calculated uptake is at least tenfold faster on Mo(110) by r²SCAN+rVV10 and rev-vdW-DF2, but within tenfold on the two by optB88-vdW. It's over 1 s⁻¹ on both by all 3 methods."}}, "run_times": {"about": "Measured hours of all the calculations that this pair draws on, most of which other records share. A card is a GPU.", "programs": ["dft", "dft", "PET-MAD-S 1.6.0", "simple-dftd3 1.7"], "r²SCAN+rVV10": {"core_hours": 1169.98}, "rev-vdW-DF2": {"core_hours": 85.92}, "optB88-vdW": {"core_hours": 85.85}, "HSE06-D3(BJ)": {"core_hours": 26.43, "card_hours": 0.07}, "ωB97M-V": {"core_hours": 58.13, "card_hours": 0.02}, "searches, and other runs": {"core_hours": 307.32, "card_hours": 0.2}}}